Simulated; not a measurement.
{"material": "amorphous Si₈₅Al₉Sr₆ oxide", "nominal_atomic_percent": {"Al": 3.11, "O": 65.46, "Si": 29.36, "Sr": 2.07}, "how_its_cells_were_made": "The learned potential PET-MAD-S 1.6 cooled 6 melts of about 100 atoms (starting temperature 4400 to 4500 K) at 96 to 99 K/ps, with its pressure corrected to DFT's, to 45% of their starting temperature, and then to 300 K in a few ps. VASP, in r²SCAN+rVV10 without spin, then relaxed each glass's atoms and volume at 0 K. Springs kept the hot anions from pairing. So fast a quench leaves more disorder than a real glass has, and the composition may really crystallise or unmix.", "cell": "Number 1 of 6. One cell's values scatter about the glass's.", "atoms_in_the_cell": {"Al": 4, "O": 66, "Si": 29, "Sr": 2}, "structure": {"method": "A learned potential's quench, last relaxed in r²SCAN+rVV10 by our DFT code.", "cubic_cell_side_angstrom": 11.603, "positions_angstrom": {"Al": [[11.35, 0.04, 0.19], [9.96, 1.1, 8.08], [4.5, 3.94, 10.05], [10.03, 8.39, 2.86]], "O": [[10.17, 7.08, 6.65], [10.5, 7.17, 3.98], [5.62, 2.1, 1.04], [4.99, 1.06, 4.62], [1.17, 10.86, 4.3], [8.08, 2.2, 2.04], [10.5, 2.04, 4.42], [6.1, 4.46, 10.46], [7.23, 7.63, 9.61], [1.76, 2.12, 3.51], [4.66, 2.67, 8.89], [11.46, 9.41, 2.58], [9.0, 5.89, 8.77], [1.49, 3.19, 10.04], [9.09, 0.16, 9.22], [11.39, 0.53, 6.7], [11.07, 4.74, 7.36], [0.94, 0.7, 10.76], [3.74, 5.33, 9.5], [4.84, 10.22, 3.8], [9.84, 7.86, 10.29], [3.73, 3.28, 4.81], [8.64, 9.18, 3.56], [6.07, 10.87, 6.21], [2.09, 5.16, 7.51], [7.18, 10.2, 10.11], [5.48, 9.12, 8.48], [2.54, 10.04, 2.24], [0.73, 6.13, 5.5], [4.49, 11.59, 8.21], [0.37, 8.69, 5.66], [0.75, 0.24, 1.85], [6.07, 3.13, 3.44], [5.25, 8.73, 11.14], [5.53, 6.42, 0.58], [9.1, 11.4, 2.27], [3.07, 7.38, 0.06], [2.33, 1.28, 5.88], [4.19, 9.24, 6.57], [3.57, 3.27, 11.52], [2.75, 8.81, 4.46], [1.2, 2.8, 1.08], [8.58, 4.9, 6.46], [6.92, 4.41, 1.37], [9.65, 8.0, 1.23], [9.69, 11.14, 4.88], [9.15, 1.5, 6.6], [1.41, 6.55, 9.69], [1.68, 5.21, 0.27], [10.22, 1.31, 0.52], [3.2, 7.51, 8.16], [10.9, 10.02, 11.46], [7.21, 11.44, 3.97], [3.19, 1.18, 1.51], [8.11, 5.96, 11.27], [4.36, 0.84, 10.71], [1.9, 10.49, 6.7], [5.51, 6.76, 7.0], [0.43, 7.63, 0.22], [1.75, 1.06, 8.36], [4.39, 8.26, 2.14], [7.81, 0.56, 0.02], [6.21, 3.1, 5.97], [6.63, 1.02, 9.32], [1.21, 3.59, 5.65], [11.01, 2.09, 8.97]], "Si": [[1.7, 1.6, 2.03], [1.6, 9.64, 5.32], [8.66, 10.75, 3.68], [9.7, 5.66, 7.29], [8.63, 6.86, 10.01], [10.23, 0.93, 5.48], [4.2, 1.75, 0.42], [1.63, 6.74, 11.29], [7.76, 0.11, 10.07], [5.25, 2.66, 4.8], [2.6, 6.1, 8.69], [1.87, 3.67, 11.52], [4.57, 7.89, 7.42], [5.02, 1.15, 9.24], [11.2, 7.29, 5.4], [6.65, 2.94, 1.95], [6.67, 5.36, 0.09], [6.31, 8.9, 9.94], [0.85, 4.89, 6.51], [0.85, 1.74, 9.54], [3.66, 9.3, 3.17], [4.55, 7.7, 0.61], [5.05, 10.37, 7.34], [5.77, 11.26, 4.64], [1.03, 10.43, 2.74], [10.61, 8.44, 0.04], [1.45, 0.43, 6.91], [8.83, 0.98, 1.21], [2.26, 2.6, 4.96]], "Sr": [[6.52, 4.73, 7.67], [8.49, 3.3, 4.78]]}}, "density": {"method": "The volume that VASP's r²SCAN+rVV10 gave after the learned potential's quench.", "known_error": "It was 4% from the measured density (root mean square) in 45 oxide glasses and dense films.", "g_per_cm3": 2.29}, "thermal_conductivity": {"method": "Calculated by the harmonic theory of Allen and Feldman, in r²SCAN+rVV10 without spin, by our plane-wave PAW DFT code. That relaxed the cell's atoms again at its volume, to 0.003 eV/Å, and found its force constants by perturbation theory, at 500 eV and Γ. They were interpolated to 4×4×4 wavevectors, with the long-ranged forces of the Born charges. A mode's diffusivity sums its couplings to the others by the heat flux, and we gave that sum's delta function a Gaussian's standard deviation of 1.4 meV, which is four spacings of the lower half of the modes. The modes have Bose–Einstein statistics, and the structure is frozen at every temperature. Anharmonicity, the long free paths of sound waves, any electrons' heat and a film's interfaces are left out.", "known_error": "It usually reads low, and it failed its check on films. For about 55 bulk oxide glasses at room temperature, it gave a median 0.8 of the measured value, and 0.65 to 1.1 for eight in ten. About a quarter of those were measured as diffusivities, which we multiplied by our own heat capacities. For 19 oxide and nitride films the median was 0.8 too, but that range was 0.5 to 1.6, and it predicted the changes between one laboratory's films no better than assuming none. In–Zn and In–Ga–Zn oxides read 0.45 to 0.75, and no oxide of Hf or Zr could be checked. Other temperatures are nearly unchecked, and the cold values can be much lower still, as Si₃N₄'s was at 100 K.", "at_300_k_w_per_m_k": 0.873, "along_x_y_and_z_at_300_k_w_per_m_k": [0.887, 0.827, 0.905], "by_temperature_w_per_m_k": {"100 K": 0.454, "150 K": 0.617, "200 K": 0.73, "250 K": 0.812, "300 K": 0.873, "400 K": 0.957, "500 K": 1.01, "600 K": 1.05}}, "dielectric_response": {"method": "Perturbation theory in r²SCAN+rVV10 by our DFT code, on a shifted 2×2×2 mesh, with the ions' part from the harmonic modes at Γ. One soft mode can dominate that part in a cell.", "known_error": "These weren't themselves checked against measurements. In 356 oxide cells both constants were a median 2% above those of a method in VASP, whose static constant erred by about 25% against measured oxides. That one was 1.6 to 1.8 times too high for five of nine films with much La or Zr, and only 0.4 to 0.6 of the four highest measured constants, those of Nb₂O₅, SrTa₂O₆, LaLuO₃ and a bismuth borate.", "electronic_dielectric_constant": 2.17, "static_dielectric_constant": 4.28, "mean_born_charges_e": {"Al": 2.59, "O": -1.62, "Si": 3.17, "Sr": 2.35}}, "run_times": ["r²SCAN+rVV10 relaxation, perturbation theory with a field and Allen–Feldman sums in our DFT code (101 atoms): 499 s on 16 vCPUs (AMD EPYC)."]}